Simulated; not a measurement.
{"formula": "CuReO4", "space_group": "I4_1cd", "property": "orbital make-up of the electronic states", "method": {"name": "r²SCAN, with Löwdin's projections of the states", "program": "our DFT code", "known_error": "In our tests on 61 crystals, our DFT code and VASP agreed within 0.05 eV on a centre and 1 point on a share nine times in ten, but another choice of orbitals often changes a share by 10 to 60% of itself, and typically moves a centre by 0.1 eV, or by 0.3 for an early metal's d and 0.7 for a metal's p."}, "notes": ["Our DFT code projects the states on free atoms' orbitals, made orthogonal by Löwdin's method, and our own script averages over energy, so counts and shares are approximate.", "A shell's centre is the mean energy of the middle 80% of its filled states, over all its element's atoms, and its marks are the means around their 10% and 90% points. Its count includes its share of the bonds, so a formally empty shell has one too.", "What a shell has below the lowest energy that is counted, as in the 2s bands of N, O and F, is left out, so its count can be short.", "Energies are from the valence-band top, and states are counted down to −12 eV. A shell may have gaps between its marks, so its centre is a mean and needn't be a level. Weight in a distant band can pull a mark far out, and the centre too.", "The shares of the highest filled and the lowest empty state are means over any states that are degenerate with them. Those within 0.3 eV can differ, since a flatter band nearby can outweigh that state.", "The rest of the states lies in shells that aren't named, such as most elements' outer s, or in no orbital, as between the atoms. Most metals' empty p shells aren't projected on, so their neighbours' counts and shares take in part of that weight.", "These states are calculated without spin–orbit coupling, which would split Re 5d.", "The remaining notes are on the crystal's structure and ground state.", "r²SCAN binds monovalent Cu in oxides too weakly against divalent Cu and the metal, by about 0.1 eV for each Cu atom in our test against measurement. So it makes Cu₂O unstable against CuO and Cu, though the real one is stable.", "r²SCAN puts Cu's and Ag's filled d levels too high, so such a compound's gap is typically 0.8 to 1.5 eV too narrow, and can close."], "values": {"filled_shells": {"Cu 3d": {"electrons_per_atom": 9.6, "centre_eV": -0.63, "lower_mark_eV": -3.0, "upper_mark_eV": -0.1}, "Re 5d": {"electrons_per_atom": 4.0, "centre_eV": -6.8, "lower_mark_eV": -7.7, "upper_mark_eV": -3.1}, "O 2p": {"electrons_per_atom": 4.8, "centre_eV": -5.03, "lower_mark_eV": -7.4, "upper_mark_eV": -2.9}}, "shares_within_0.3_eV_of_the_valence_band_top_percent": {"Cu 3d": 81, "O 2p": 14, "Re 5d": 2, "the rest": 3}, "shares_within_0.3_eV_of_the_conduction_band_bottom_percent": {"Re 5d": 49, "O 2p": 40, "Cu 3d": 4, "the rest": 8}, "shares_of_the_highest_filled_state_percent": {"Cu 3d": 79, "O 2p": 16, "Re 5d": 1, "the rest": 4}, "shares_of_the_lowest_empty_state_percent": {"Re 5d": 49, "O 2p": 35, "Cu 3d": 4, "the rest": 12}}, "structure": {"cell": {"a": 13.77, "c": 7.533}, "sites": [["Cu", "16b", 0.1118, 0.1557, 0], ["Re", "16b", 0.1034, 0.3576, 0.6977], ["O", "16b", 0.0214, 0.3706, 0.1671], ["O", "16b", 0.0354, 0.1492, 0.5381], ["O", "16b", 0.1268, 0.2622, 0.8425], ["O", "16b", 0.1579, 0.3365, 0.4915]], "relaxed_in": "r²SCAN", "starting_structure": "a calculated one from the Materials Project"}, "ground_state": {"method": "r²SCAN", "program": "our DFT code", "energy_above_hull_meV_per_atom": 1, "magnetic_order": "none"}, "run_times": {"this_property": ["Our DFT code, r²SCAN single point with density of states (48 atoms, 4×4×4 k-mesh, 9×9×9 k-mesh for the density of states): 5.1 min on 16 vCPUs (AMD EPYC)."]}}